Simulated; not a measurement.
{"formula": "SrScSb", "space_group": "I4/mmm", "property": "relaxed structure and formation energy", "method": {"name": "r²SCAN+rVV10", "program": "dft"}, "notes": ["A learned potential took the relaxation's first steps, and DFT finished it. No distortion of lower symmetry was looked for, except any that an order of spins or orbitals brings, so the crystal may be unstable against one.", "The values with spin–orbit coupling rest on a further run, with no atom moved and the spins started along c. All the others leave it out.", "The hull is built from a list of measured and predicted phases of these elements, in the same method. Most of those were relaxed by a learned potential and then loosely by DFT, which in a few left the potential's cell as it was.", "In our tests the cohesive energies of 22 transition metals missed by 0.4 eV per atom on average, and a compound carries its elements' errors in proportion.", "The states at the Fermi level are averaged over about 0.1 eV.", "Our list of phases has no other structure of this formula, so none was compared.", "r²SCAN+rVV10 can give a metal moments that are too large, or that the real one lacks, and can choose the wrong order."], "caution": "Some of these results are doubtful; see the notes after them.", "structure": {"cell": {"a": 4.634, "c": 16.783}, "sites": [["Sr", "4e", 0, 0, 0.172], ["Sc", "4c", 0, 0.5, 0], ["Sb", "4e", 0, 0, 0.3778]], "relaxed_in": "r²SCAN+rVV10", "before_relaxation": {"source": "a calculated one from the Alexandria database", "space_group": "I4/mmm", "cell": {"a": 4.649, "c": 16.955}, "sites": [["Sr", "4e", 0, 0, 0.1716], ["Sc", "4c", 0, 0.5, 0], ["Sb", "4e", 0, 0, 0.3788]]}}, "values": {"formation_energy_eV_per_atom": -0.993, "energy_above_hull_meV_per_atom": 26, "cohesive_energy_eV_per_atom": 3.98, "band_gap_eV": 0.0, "states_at_fermi_level_per_eV_per_atom": 0.65, "unenhanced_sommerfeld_coefficient_mJ_per_K2_per_mol_of_atoms": 1.54, "density_g_per_cm3": 4.69, "volume_Å3_per_atom": 30.03, "magnetic_order": "ferromagnetic", "kind_of_order_is_decided_in_this_method": false, "net_moment_μB_per_formula_unit": 0.79, "formation_energy_with_spin_orbit_eV_per_atom": -0.992, "band_gap_with_spin_orbit_eV": 0.0, "states_at_fermi_level_with_spin_orbit_per_eV_per_atom": 0.65, "dimensions_of_bonding": 3, "is_polar": false, "nearest_neighbours_Å": {"Sc–Sb": 3.09, "Sr–Sb": 3.38}, "neighbours": {"Sr": "5 Sb (4 at 3.38 and 1 at 3.45 Å), 4 Sc at 3.70 Å and 4 Sr at 4.19 Å", "Sc": "4 Sb at 3.09 Å, 4 Sc at 3.28 Å and 4 Sr at 3.70 Å", "Sb": "4 Sc at 3.09 Å and 5 Sr (4 at 3.38 and 1 at 3.45 Å)"}, "lowest_mixture_of_other_formulas": [{"formula": "Sr5Sb3", "space_group": "P6_3/mcm", "share_of_atoms": 0.533, "formation_energy_eV_per_atom": -1.224, "structure_is_from": "the Materials Project"}, {"formula": "Sc2Sb", "space_group": "P4/nmm", "share_of_atoms": 0.4, "formation_energy_eV_per_atom": -0.915, "structure_is_from": "the Materials Project"}, {"formula": "Sc", "share_of_atoms": 0.067}], "energy_above_that_mixture_meV_per_atom": 26}, "notes_on_the_results": {"notes": ["The formation energy is relative to fcc Sr (ferromagnetic in r²SCAN+rVV10, unlike the real metal; the moments lower that metal by about 8 meV per Sr atom), hcp Sc (ferromagnetic in r²SCAN+rVV10, unlike the real metal; the moments lower that metal by about 40 meV per Sc atom) and rhombohedral Sb.", "The magnetic order is undecided, since the lowest states are too close to rank with confidence."], "on_the_method": {"known_error": "On compounds with a large volume per atom in our tests, it missed measured formation enthalpies by 0.06 eV per atom and volumes by 1.7% on average. Its competing phases and elements may have used any of our builds. Put on one zero, their energies agreed within 0.13 meV per atom in nine of ten, but about one magnetic run in fifty ended in another state."}}, "run_times": {"relaxation_and_ground_state": ["The learned potential PET-MAD, first guess at the structure, which DFT may not use (6 atoms): 10 s on 4 vCPUs (AMD EPYC).", "r²SCAN+rVV10 single point, 6 runs (6 atoms): from 5 s (243 k-points, light settings) to 15 s (512 k-points, spin-polarised) on 4 vCPUs (AMD EPYC), summing to 56 s.", "r²SCAN+rVV10 single point, 8 runs (spin-polarised): from 6 s (12 atoms, 128 k-points, light settings) to 58 s (24 atoms, 108 k-points, light settings) on 16 vCPUs, summing to 2.4 min.", "r²SCAN+rVV10 relaxation (6 atoms, 243 k-points, spin-polarised, 5 steps): 7 s on 16 vCPUs (AMD EPYC).", "r²SCAN+rVV10 single point (6 atoms, 243 k-points, spin-polarised, light settings): 41 s on 4 vCPUs (AMD EPYC).", "r²SCAN+rVV10 single point with band energies (6 atoms, 512 k-points, bands at 127 k-points, spin-polarised): 12 s on 16 vCPUs (AMD EPYC).", "r²SCAN+rVV10 single point with density of states (6 atoms, 147 k-points, 1,176-point k-mesh for the density of states, spin-polarised): 12 s on 16 vCPUs (AMD EPYC).", "r²SCAN+rVV10+SOC single point with density of states (6 atoms, 147 k-points, 1,176-point k-mesh for the density of states): 23 s on 16 vCPUs (AMD EPYC).", "Together these used 59 vCPU-minutes."]}}